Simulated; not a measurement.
{"formula": "RbLiCu2Cl4", "space_group": "I222", "property": "band gap", "method": {"name": "HSE06, without phonons or spin–orbit coupling, but for the values that name the coupling", "program": "dft", "known_error": "In our tests on 80 compounds of Cu or Ag, HSE06 missed the measured gap by 0.35 eV on average, and was usually too narrow."}, "notes": ["Coordinates of k are in the reciprocal axes of the conventional cell.", "The remaining notes are on the crystal's structure and ground state.", "r²SCAN binds monovalent Cu in halides too weakly against divalent Cu and the metal, by 0.3 to 0.5 eV for each Cu atom in our tests against measurement. So it makes the real CuCl, CuBr and CuI unstable, and halides with less Cu too stable."], "structure": {"cell": {"a": 6.345, "b": 7.455, "c": 8.177}, "sites": [["Rb", "2a", 0, 0, 0], ["Li", "2c", 0, 0, 0.5], ["Cu", "4j", 0, 0.5, 0.1564], ["Cl", "8k", 0.229, 0.1699, 0.3306]], "relaxed_in": "r²SCAN+rVV10", "starting_structure": "a calculated one from the Alexandria database"}, "values": {"band_gap_eV": 3.73, "gap_type": "indirect", "valence_top_at": "zone-boundary point k = (0, 0, 1)", "conduction_bottom_at": "Γ", "least_direct_gap_eV": 4.67, "least_direct_gap_at": "Γ", "band_gap_with_spin_orbit_eV": 3.72}, "ground_state": {"method": "r²SCAN+rVV10", "program": "dft", "energy_above_hull_meV_per_atom": 41, "band_gap_eV": 2.5, "magnetic_order": "none"}, "notes_on_the_results": {"notes": ["The gap with spin–orbit coupling is HSE06's, less the 0.01 eV that the coupling takes from the gap in r²SCAN on this structure."]}, "run_times": {"this_property": ["HSE06 single point with band energies (8 atoms, 45 k-points, bands at 5 k-points): 17 s on 16 vCPUs (Intel Xeon).", "r²SCAN single point, 2 runs (8 atoms): 8 s (45 k-points) and 27 s (6×6×6 k-mesh) on 4 vCPUs (Intel Xeon).", "r²SCAN single point with band energies, 2 runs (8 atoms, 45 k-points): 12 s (bands at 8 k-points) and 27 s (bands at 76 k-points) on 4 vCPUs (Intel Xeon).", "r²SCAN+SOC single point with band energies (8 atoms, 45 k-points, with a search for the band edges over many further k-points): 21 s on 16 vCPUs (Intel Xeon).", "Together these used 15 vCPU-minutes.", "Of these, the runs added for a study of the band edges with spin–orbit coupling (methods run: r²SCAN, r²SCAN+SOC) used 11 vCPU-minutes.", "A calculation may also rest on runs that weren't added for it."]}}